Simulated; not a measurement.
{"formula": "Sr5Ag2Ga", "space_group": "I4/mcm", "property": "plasma frequency and Fermi velocity", "method": {"name": "r²SCAN", "program": "The DFT code and BoltzTraP2 26.3.1", "known_error": "In our tests on 28 metals, its plasma frequencies missed the measured ones by 13% in the median and were mostly too high, most of all in the magnets Fe and FeSn, at 1.7 and 2.6 times the measured."}, "notes": ["BoltzTraP2 interpolated the bands from 1881 irreducible k-points. The sums over the Fermi surface are at 300 K, without spin–orbit coupling. The plasma frequency is Drude's, unscreened. All electrons are taken to have one mean free path λ, which isn't calculated. Correlations that make electrons heavier are left out.", "These are the figures of the magnetic order that is given, and can change much with that order."], "caution": "The crystal's structure or ground state is in some doubt; see the notes after the results.", "values": {"plasma_frequency_eV": 2.23, "rms_fermi_velocity_1e5_m_per_s": 3.23, "resistivity_times_mean_free_path_1e-16_ohm_m2": 34.1, "lowest_plasma_frequency_eV": 2.19, "highest_plasma_frequency_eV": 2.25, "resistivity_times_mean_free_path_along_best_axis_1e-16_ohm_m2": 33.0, "resistivity_times_mean_free_path_along_worst_axis_1e-16_ohm_m2": 36.6, "spin_polarisation_of_current_percent": 14}, "structure": {"cell": {"a": 8.462, "c": 15.837}, "sites": [["Sr", "4c", 0, 0, 0], ["Sr", "16l", 0.1739, 0.6739, 0.1451], ["Ag", "8h", 0.3824, 0.8824, 0], ["Ga", "4a", 0, 0, 0.25]], "relaxed_in": "r²SCAN", "starting_structure": "a calculated one from the Alexandria database"}, "ground_state": {"method": "r²SCAN", "program": "dft", "energy_above_hull_meV_per_atom": 9, "magnetic_order": "ferromagnetic", "kind_of_order_is_decided_in_this_method": false}, "notes_on_the_results": {"notes": ["The plasma frequency is 2.25 eV in the ab plane and 2.19 along c, with a root mean square of 2.23.", "The resistivity times λ is 33.0 × 10⁻¹⁶ Ω m² in the ab plane and 36.6 along c, with a harmonic mean of 34.1.", "The mean plasma frequency is 1.68 eV for the majority spin and 1.47 eV for the minority spin, which add in squares. In these sums the two spins have 0.36 and 0.29 states per eV and atom, with root-mean-square velocities of 3.27 and 3.17 × 10⁵ m/s. With one relaxation time, the current's spin polarisation is 14%, in favour of the majority spin.", "The remaining notes are on the crystal's structure and ground state.", "The magnetic order is undecided, since a rougher run with opposed spins, which are slight within the atomic spheres, ended near or below parallel spins and wasn't followed up. DFT often gives a metal weak moments that the real one lacks, so this one's may not be real."]}, "run_times": {"this_property": ["r²SCAN single point with band energies, 15 runs (16 atoms, 200 k-points, spin-polarised): from 26 s (bands at 20 k-points) to 3.2 min (bands at 320 k-points) on 16 vCPUs, summing to 26 min.", "BoltzTraP2, band interpolation and Boltzmann transport, 6 runs (16 atoms): from 3 s (20 bands, 105 irreducible k-points) to 52 s (20 bands, 1,881 irreducible k-points) on 4 vCPUs (AMD EPYC), summing to 82 s.", "Together these used 7.0 vCPU-hours."]}}